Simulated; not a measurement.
{"material": "amorphous LuNbO₄ on 4H-SiC", "family": "amorphous insulators on GaN and silicon carbide", "design": {"channel": "4H-SiC", "host": "Nb", "guest": "Lu", "share": 0.5, "nitrogen": 0}, "what": "one cell of amorphous LuNbO₄", "formula": "Lu17Nb17O68", "method": "Quenched from the melt with the learned potential PET-MAD, which also gave the vibrations, and relaxed with its cell in r²SCAN (our DFT code). The gap with vibrations is from one snapshot, so its difference from the gap at rest is noisy. A gap is at Γ. It passes over one filled level for every 20 anions, and up to as many empty ones that are spread over fewer than ten atoms. Our DFT code is version 0.2.0, and VASP is version 6.6.1, in our patched build r10. PET-MAD gives forces in two ways, as the gradient of its energy and by a quicker direct prediction, which needn't agree with it. This cell was quenched with the gradient, and the glasses in the method's own check against measurements with the direct forces. The optical permittivity is from r²SCAN in VASP.", "check_against_measurements": {"summary": "Barriers for holes were compared with 18 photoemission values from three groups, mostly of simple oxides on GaN. A change of insulator within one group's values was 0.63 eV off, against 1.03 eV for predicting no change, but among the metal oxides alone it was hardly better than predicting no change. Barriers for electrons failed the same check (1.6 eV off, no better than no change), and oxynitrides, the interface's own dipole and the other properties are unchecked.", "properties": {"barrier for holes": {"bar": "missed, with an error in a change of 0.63 eV, where 0.5 was allowed and predicting no change gives 1.03", "least_change_taken_as_resolved": "0.65 eV"}}, "failed": {"barrier for electrons": "an error in a change of 1.63 eV, against a bar of 0.50 and 1.60 for predicting no change"}}, "known_limit": "Against 12 measured cases on GaN and SiC, ten of this method's conduction edges were within about 0.8 eV, as often high as low. MgO's was about 3 eV too low, and that of an oxide of Al and Ti 1.5 eV too high. So a change in the barrier for electrons between insulators was no better than predicting none.", "caveats": ["By our own rule, a cell is partly crystallised if its cations' strongest Bragg peak is over half a perfect crystal's. Glassy ones have 0.15 to 0.4 of it, and some lie between.", "The hybrid's gaps of these glasses can miss those of real films by about 2 eV either way. Silica's is 9.9 eV against a measured 8.9 (Afanas'ev and Stesmans, 2000), and MgO's barriers on GaN are 2.3 eV for holes and 0.1 for electrons, against a measured 1.2 and 2.8 (Supardan and colleagues, 2019)."], "quench_ps": 14.1, "partly_crystallised": false, "density_g_cm3": 6.7, "optical_permittivity_zz": 4.235, "gap_ev": {"r2scan": 3.778, "hse06": 4.941, "dielectric_dependent_pbe0": 5.58, "dielectric_dependent_pbe0_with_vibrations": 5.303}, "cations": {"Lu": {"anions_around": 6.765, "median_bond_angstrom": 2.266}, "Nb": {"anions_around": 5.588, "median_bond_angstrom": 1.955}}, "largest_force_left_ev_angstrom": 0.052, "structure_from_learned_potential": {"lattice_angstrom": [[11.17, 0.0, 0.0], [0.0, 11.17, 0.0], [0.0, 0.0, 11.17]], "sites_fractional": [["O", 0.2976, 0.1152, 0.2714], ["Lu", 0.5752, 0.8715, 0.8486], ["Lu", 0.6343, 0.5799, 0.7196], ["Lu", 0.2478, 0.948, 0.894], ["O", 0.4355, 0.2898, 0.0403], ["O", 0.1616, 0.9006, 0.3055], ["O", 0.4556, 0.2985, 0.6077], ["Lu", 0.1375, 0.63, 0.6803], ["Lu", 0.867, 0.3108, 0.6953], ["Nb", 0.9366, 0.0385, 0.8206], ["O", 0.5527, 0.045, 0.2441], ["O", 0.9684, 0.1306, 0.6679], ["Lu", 0.7286, 0.0135, 0.3936], ["Nb", 0.1209, 0.7308, 0.3764], ["O", 0.627, 0.4315, 0.1525], ["O", 0.5009, 0.6913, 0.8033], ["O", 0.9813, 0.3835, 0.8787], ["O", 0.9536, 0.3693, 0.3922], ["Nb", 0.3167, 0.2237, 0.9396], ["O", 0.6566, 0.8456, 0.3338], ["Nb", 0.6868, 0.1569, 0.8848], ["Lu", 0.3104, 0.3167, 0.2138], ["O", 0.7269, 0.7574, 0.772], ["O", 0.1557, 0.2402, 0.5019], ["O", 0.4808, 0.9167, 0.6816], ["O", 0.1634, 0.4022, 0.3021], ["O", 0.9959, 0.836, 0.4571], ["O", 0.932, 0.3278, 0.1461], ["O", 0.5445, 0.0708, 0.8714], ["Lu", 0.9801, 0.4967, 0.2356], ["O", 0.1028, 0.0886, 0.8495], ["O", 0.0213, 0.6353, 0.8535], ["Nb", 0.362, 0.6471, 0.1737], ["O", 0.9534, 0.9003, 0.7185], ["O", 0.639, 0.8795, 0.0676], ["O", 0.2814, 0.3101, 0.793], ["O", 0.0689, 0.1196, 0.1839], ["Lu", 0.9182, 0.2089, 0.2925], ["O", 0.2085, 0.7387, 0.5337], ["O", 0.7031, 0.5535, 0.9363], ["O", 0.1442, 0.8969, 0.0526], ["O", 0.7267, 0.6584, 0.556], ["Nb", 0.1159, 0.3925, 0.4693], ["O", 0.8073, 0.5599, 0.3129], ["O", 0.2918, 0.0774, 0.0333], ["O", 0.1505, 0.9836, 0.5937], ["Lu", 0.1869, 0.1597, 0.6749], ["O", 0.1969, 0.2935, 0.0341], ["O", 0.0485, 0.5806, 0.4273], ["Lu", 0.0502, 0.7242, 0.0382], ["O", 0.3831, 0.4897, 0.215], ["O", 0.3905, 0.8287, 0.1723], ["Nb", 0.4252, 0.0874, 0.3883], ["O", 0.9493, 0.6719, 0.6291], ["O", 0.4552, 0.5815, 0.0097], ["O", 0.7273, 0.2145, 0.3211], ["O", 0.8375, 0.9926, 0.228], ["O", 0.8828, 0.8116, 0.033], ["O", 0.8087, 0.4929, 0.7499], ["Lu", 0.3306, 0.8868, 0.5644], ["O", 0.864, 0.1968, 0.8601], ["O", 0.9277, 0.5609, 0.0582], ["O", 0.3472, 0.088, 0.5412], ["O", 0.2418, 0.4706, 0.5707], ["O", 0.4716, 0.2544, 0.3196], ["Nb", 0.5743, 0.4618, 0.9718], ["Nb", 0.3545, 0.6846, 0.885], ["Nb", 0.6443, 0.5478, 0.2728], ["Nb", 0.9035, 0.526, 0.8946], ["O", 0.292, 0.5548, 0.7858], ["O", 0.9231, 0.0814, 0.4374], ["Lu", 0.6093, 0.3004, 0.4723], ["Nb", 0.8182, 0.7743, 0.6357], ["O", 0.5165, 0.4389, 0.8152], ["Lu", 0.4963, 0.1092, 0.6785], ["O", 0.5817, 0.4778, 0.3991], ["Lu", 0.6101, 0.2264, 0.1677], ["O", 0.5444, 0.6754, 0.2189], ["O", 0.2708, 0.676, 0.3114], ["Lu", 0.011, 0.2344, 0.0096], ["O", 0.7171, 0.1118, 0.058], ["O", 0.4208, 0.9202, 0.3943], ["Nb", 0.3805, 0.4369, 0.6726], ["O", 0.2281, 0.7752, 0.7954], ["O", 0.2496, 0.662, 0.0405], ["O", 0.7668, 0.9858, 0.8644], ["O", 0.7596, 0.3733, 0.5531], ["O", 0.6532, 0.3034, 0.9664], ["O", 0.0507, 0.6861, 0.2244], ["Nb", 0.8106, 0.9537, 0.0716], ["O", 0.676, 0.2018, 0.72], ["O", 0.4024, 0.8441, 0.9342], ["O", 0.4806, 0.5444, 0.6084], ["Nb", 0.5484, 0.8741, 0.2131], ["Nb", 0.9868, 0.9758, 0.5478], ["Lu", 0.8682, 0.5235, 0.5096], ["O", 0.5778, 0.1046, 0.4881], ["O", 0.0103, 0.4234, 0.6123], ["O", 0.7974, 0.9252, 0.5566], ["O", 0.9454, 0.0411, 0.9984], ["O", 0.3284, 0.0955, 0.7958], ["Nb", 0.1865, 0.0048, 0.1802]]}, "structure_after_r2scan": {"lattice_angstrom": [[11.139, 0.076, -0.108], [0.076, 11.318, -0.088], [-0.108, -0.088, 11.094]], "sites_fractional": [["O", 0.2948, 0.1162, 0.269], ["Lu", 0.5714, 0.8774, 0.8461], ["Lu", 0.6363, 0.5853, 0.7202], ["Lu", 0.2343, 0.9457, 0.8876], ["O", 0.4347, 0.2712, 0.0508], ["O", 0.1645, 0.8977, 0.3055], ["O", 0.4564, 0.298, 0.6072], ["Lu", 0.1403, 0.6302, 0.6784], ["Lu", 0.8674, 0.31, 0.6963], ["Nb", 0.9282, 0.0405, 0.819], ["O", 0.552, 0.0473, 0.2415], ["O", 0.962, 0.1289, 0.6659], ["Lu", 0.7274, 0.0159, 0.3906], ["Nb", 0.1224, 0.7277, 0.3793], ["O", 0.6277, 0.4354, 0.1547], ["O", 0.504, 0.6958, 0.8059], ["O", 0.9848, 0.3776, 0.8789], ["O", 0.953, 0.3728, 0.3938], ["Nb", 0.3186, 0.2121, 0.942], ["O", 0.6571, 0.8482, 0.3325], ["Nb", 0.683, 0.164, 0.8851], ["Lu", 0.3083, 0.3151, 0.2124], ["O", 0.7265, 0.7626, 0.7711], ["O", 0.1516, 0.2384, 0.5023], ["O", 0.4828, 0.9202, 0.6747], ["O", 0.1621, 0.4002, 0.3047], ["O", 0.9987, 0.8343, 0.4542], ["O", 0.9331, 0.3253, 0.1475], ["O", 0.5397, 0.0793, 0.8702], ["Lu", 0.9814, 0.4938, 0.2368], ["O", 0.0966, 0.0976, 0.8509], ["O", 0.0285, 0.6278, 0.8551], ["Nb", 0.3637, 0.6464, 0.1765], ["O", 0.9542, 0.9024, 0.7194], ["O", 0.635, 0.8822, 0.0644], ["O", 0.2943, 0.3043, 0.7962], ["O", 0.0651, 0.1142, 0.185], ["Lu", 0.9182, 0.2117, 0.2963], ["O", 0.2145, 0.7401, 0.5352], ["O", 0.7117, 0.5576, 0.938], ["O", 0.1389, 0.894, 0.0506], ["O", 0.7248, 0.6585, 0.5553], ["Nb", 0.1171, 0.391, 0.4734], ["O", 0.809, 0.5602, 0.3171], ["O", 0.2864, 0.0687, 0.0322], ["O", 0.1507, 0.9834, 0.5961], ["Lu", 0.1815, 0.1593, 0.6768], ["O", 0.1982, 0.2866, 0.0346], ["O", 0.0529, 0.5819, 0.435], ["Lu", 0.052, 0.7211, 0.0388], ["O", 0.378, 0.4876, 0.2056], ["O", 0.3893, 0.8281, 0.1683], ["Nb", 0.4258, 0.0904, 0.3836], ["O", 0.9485, 0.6751, 0.6321], ["O", 0.463, 0.5901, 0.0108], ["O", 0.7277, 0.2145, 0.3238], ["O", 0.8346, 0.9902, 0.2257], ["O", 0.8835, 0.8123, 0.0316], ["O", 0.811, 0.4938, 0.7492], ["Lu", 0.3335, 0.8912, 0.5544], ["O", 0.8594, 0.1999, 0.8631], ["O", 0.9312, 0.5592, 0.0586], ["O", 0.3456, 0.0896, 0.535], ["O", 0.2428, 0.468, 0.5752], ["O", 0.4702, 0.255, 0.3209], ["Nb", 0.583, 0.4718, 0.9747], ["Nb", 0.3559, 0.6896, 0.8864], ["Nb", 0.6449, 0.55, 0.2786], ["Nb", 0.911, 0.5218, 0.8939], ["O", 0.2976, 0.5573, 0.7872], ["O", 0.9246, 0.0772, 0.4341], ["Lu", 0.6093, 0.3007, 0.4747], ["Nb", 0.816, 0.7763, 0.6344], ["O", 0.5214, 0.4443, 0.8172], ["Lu", 0.493, 0.112, 0.6757], ["O", 0.5816, 0.4757, 0.399], ["Lu", 0.6085, 0.2277, 0.1678], ["O", 0.542, 0.6768, 0.2269], ["O", 0.2769, 0.6773, 0.3154], ["Lu", 0.0122, 0.2277, 0.0106], ["O", 0.7182, 0.1149, 0.0567], ["O", 0.4253, 0.9236, 0.3862], ["Nb", 0.3853, 0.4354, 0.678], ["O", 0.2218, 0.7712, 0.7975], ["O", 0.2527, 0.664, 0.0391], ["O", 0.7607, 0.9904, 0.8584], ["O", 0.7617, 0.374, 0.5527], ["O", 0.6477, 0.3081, 0.9684], ["O", 0.0567, 0.6778, 0.2249], ["Nb", 0.8064, 0.9518, 0.0688], ["O", 0.6729, 0.204, 0.7184], ["O", 0.397, 0.8508, 0.9276], ["O", 0.4827, 0.5387, 0.6094], ["Nb", 0.5449, 0.8766, 0.2127], ["Nb", 0.9863, 0.9735, 0.5466], ["Lu", 0.8694, 0.5235, 0.5136], ["O", 0.5782, 0.1069, 0.4884], ["O", 0.0117, 0.4209, 0.6158], ["O", 0.7988, 0.9248, 0.5527], ["O", 0.9421, 0.0367, 0.9944], ["O", 0.3219, 0.0863, 0.7919], ["Nb", 0.1845, 0.0001, 0.1799]]}, "run_times": ["r²SCAN and HSE06 on the channel's crystal in our DFT code (8 atoms): 8 s on 16 vCPUs (Intel Xeon).", "melt and quench of the insulator on the channel with PET-MAD, 10 runs (270 atoms): 638 to 2,855 s each on 16 vCPUs (AMD EPYC, Intel Xeon).", "r²SCAN relaxation of the stack in our DFT code, 10 runs (366 atoms): 293 to 807 s each on 16 vCPUs (AMD EPYC, Intel Xeon).", "melt, quench and vibrations of the glass with PET-MAD, on its energy's gradient, 6 runs (102 atoms): 3,139 to 3,248 s each on 4 vCPUs (Intel Xeon).", "r²SCAN relaxation of the glass in our DFT code, 6 runs (102 atoms): 180 to 1,176 s each on 16 vCPUs (AMD EPYC, Intel Xeon).", "levels of the glass in our DFT code, once with HSE06 and twice with dielectric-dependent PBE0, 6 runs (102 atoms): 627 to 1,296 s each on 16 vCPUs (AMD EPYC, Intel Xeon)."]}